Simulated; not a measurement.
{"formula": "FrHgPuSe3", "space_group": "Cmcm", "property": "magnetic ground state among collinear orders", "method": {"name": "r²SCAN+rVV10", "program": "dft", "known_error": "On compounds of Ce, Yb and the actinides in our tests, it told rightly whether a magnet has a net moment or is an antiferromagnet in 29 of 41, and gave moments to 30 of 43 that have no magnetic order."}, "notes": ["The moments are spins alone, and a site's is that within a sphere whose radius is about 0.4 of its atom's shortest bond.", "A label such as Se1 counts that element's sites, in the structure's order.", "The values with spin–orbit coupling rest on a further run, with no atom moved and the spins started along c. All the others leave it out. A small change in an actinide's spin doesn't show that the coupling matters little.", "Nearly all the compounds of Fr from which the hull is built are copies of like elements' compounds, so a missing competing phase is likelier than usual.", "A partly filled 5f shell has several states in r²SCAN, and a calculation can end in one that is up to 0.1 eV per atom above the lowest, with another gap and another ranking of the magnetic orders.", "The moments on plutonium are the spins alone, without the orbital moment, which opposes the spin and is usually as large or larger. The real moments on plutonium, and their order, may be quite different, or they may vanish. With five 5f electrons plutonium's real moment is about 1 μB at most, and with six it is zero, so a larger spin here doesn't mean a larger real moment.", "r²SCAN puts the filled 5f levels of plutonium too high and the empty ones too low, so the real gap may be much wider than r²SCAN's."], "caution": "Some of these results are doubtful; see the notes after them.", "values": {"magnetic_order": "ferromagnetic", "kind_of_order_is_decided_in_this_method": false, "net_moment_μB_per_formula_unit": 5.0, "magnetisation_T": 0.3, "site_moments_μB": {"Pu": 4.86, "Se1": -0.04, "Se2": -0.05}, "with_spin_orbit": {"sizes_of_spin_moments_μB": {"Pu": 4.69}, "net_spin_moment_μB_per_formula_unit": 4.86}, "without_it_on_the_same_k_points": {"sizes_of_spin_moments_μB": {"Pu": 4.86}, "net_spin_moment_μB_per_formula_unit": 5.0}, "list_of_orders": [{"order": "spins opposed in none of the Pu–Pu pairs at 4.32 Å, none at 5.60 Å and all at 8.33 Å", "energy_meV_per_magnetic_atom": 0.0}, {"order": "parallel spins", "energy_meV_per_magnetic_atom": 0}, {"order": "spins opposed in none of the Pu–Pu pairs at 4.32 Å, half at 5.60 Å and all at 8.33 Å", "energy_meV_per_magnetic_atom": 3.8}, {"order": "spins opposed in none of the Pu–Pu pairs at 4.32 Å, half at 5.60 Å and none at 8.33 Å", "energy_meV_per_magnetic_atom": 3.8}, {"order": "spins opposed in none of the Pu–Pu pairs at 4.32 Å, all at 5.60 Å and all at 8.33 Å", "energy_meV_per_magnetic_atom": 7.4}]}, "structure": {"cell": {"a": 4.324, "b": 16.094, "c": 11.197}, "sites": [["Fr", "4c", 0, 0.257, 0.25], ["Hg", "4c", 0, 0.5473, 0.25], ["Pu", "4a", 0, 0, 0], ["Se", "4c", 0, 0.9406, 0.25], ["Se", "8f", 0, 0.3787, 0.5436]], "relaxed_in": "r²SCAN+rVV10", "starting_structure": "a guess, made by putting other elements into another crystal's structure, with its cell estimated from like compounds, by learned potentials and a fit to DFT's volumes"}, "ground_state": {"method": "r²SCAN+rVV10", "program": "dft", "energy_above_hull_meV_per_atom": 0}, "notes_on_the_results": {"notes": ["By their coarse meshes of k-points, the list's energies can be several meV off.", "The magnetic order is undecided, since the lowest states are too close to rank with confidence. One of them has opposed spins and no net moment, and the values are for another. The pairs that Se bridges at over 140° are Pu–Se–Pu at 5.60 Å (142°).", "This is the lowest state found from nine collinear starts. The list's distances and energies, per Pu, are from rougher runs with fewer k-points, on the structure relaxed from parallel spins. With the full k-points, and relaxed only where that promised a gain, the best other state lies within 0.1 meV per Pu of it. In the rougher runs, an opposed order at +3.8 meV per Pu has a gap in r²SCAN+rVV10 that is 0.23 eV wider than parallel spins'. The list leaves out further states, from +7.5 up."]}}